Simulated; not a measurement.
{"formula": "CoSeO3·H2O", "space_group": "P2_1/c", "property": "band gap", "method": {"name": "HSE06, without phonons or spin–orbit coupling", "program": "dft", "known_error": "In our tests on 44 magnetic insulators of 3d metals, HSE06 missed the measured gap, mostly an edge of absorption, by 0.7 eV on average, and was usually too wide."}, "notes": ["Excitations within a partly filled d shell can absorb light far below this gap.", "Coordinates of k are in the reciprocal axes of the conventional cell.", "The remaining notes are on the crystal's structure and ground state.", "r²SCAN+U+rVV10 can choose the wrong magnetic order, or give one to a crystal that really has none."], "structure": {"cell": {"a": 4.77, "b": 12.782, "c": 7.307, "beta": 129.36}, "sites": [["Co", "4e", 0.2038, 0.2318, 0.3835], ["H", "4e", 0.2611, 0.6104, 0.9577], ["H", "4e", 0.4477, 0.6277, 0.2238], ["Se", "4e", 0.3801, 0.5979, 0.6141], ["O", "4e", 0.047, 0.6295, 0.6205], ["O", "4e", 0.2556, 0.1737, 0.6633], ["O", "4e", 0.2988, 0.674, 0.3864], ["O", "4e", 0.5026, 0.1113, 0.3845]], "relaxed_in": "r²SCAN+U+rVV10 (U = 2.3 eV on Co)", "starting_structure": "a calculated one from the Materials Project"}, "values": {"band_gap_eV": 4.65, "gap_type": "indirect", "valence_top_at": "zone-boundary point k = (0, 0.5, 0)", "conduction_bottom_at": "zone-boundary point k = (0.5, 0, 0)", "least_direct_gap_eV": 4.7, "least_direct_gap_at": "zone-boundary point k = (0.5, 0, 0)", "sizes_of_the_largest_moments_within_atomic_spheres_μB": {"Co": 2.61}}, "ground_state": {"method": "r²SCAN+U+rVV10", "program": "dft", "energy_above_hull_meV_per_atom": 8, "band_gap_eV": 3.51, "magnetic_order": "antiferromagnetic"}, "run_times": {"this_property": ["HSE06 single point with band energies (32 atoms, 16 k-points, bands at 5 k-points, spin-polarised): 3.2 min on 16 vCPUs (AMD EPYC)."]}}